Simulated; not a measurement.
{"material": "amorphous SiO₂/largely crystalline HfO₂ with an oxide layer of 50% Ge and 50% Lu, at 10.9×10¹⁴ cations/cm²", "family": "thinner and thicker dipole layers between amorphous silica and largely crystalline hafnia", "design": {"dopant": "Ge", "codopant": "Lu", "share": 50, "cations": 12}, "added_cations_1e14_per_cm2": {"Ge": 5.44, "Lu": 5.44}, "method": "Learned potentials made this structure. NEP89 quenched the two films, and PET-MAD relaxed them, and then, with every mass set to 25 u, melted the middle of the stack at 5000 K, held it at 3200 K for 4.5 ps, cooled it to 1400 K in 9 ps and then to 100 K, and relaxed it. r²SCAN at 500 eV (PAW, Γ point, dipole correction) then relaxed it for up to 12 steps, towards 0.12 eV/Å. Atoms tagged 0 stayed where the potentials put them, and those tagged 2 moved as one body. The undoped stacks' and crystalline oxides' values were calculated beforehand in the DFT code, with the same PAW files. A threshold shift is the vacuum step of a blank, which is the same stack with a layer of HfO₂, less this stack's. The blank's layer has as many cations as this one. What HSE06 adds to the blank is taken from a blank with eight. No cell was tested for whether bonds still join the silica to the hafnia.", "check_against_measurements": "At this dose the method failed its check. With La, Al and Y, mean shifts from the blank were 0.37 V off, where predicting no shift gives 0.29, though the three came out in the measured order. From the stack with no layer, which wasn't the check's zero, they were 0.20 V off. The measured values were interpolated or scaled from other doses, and the other elements and quantities are unchecked at this one. No measured shift was compared for Ge. No measured shift was compared for Lu.", "limits": "There is no silicon channel, gate metal or fixed charge, and the layer was put at the interface by hand. The potentials have no explicit long-range electrostatics. PET-MAD's energies favour large dipoles more than r²SCAN's do, so it probably exaggerates differences between layers. The slab's free faces can set its gap. The melt's height is fixed by an assumed volume for each oxide, which the added thickness mostly repeats.", "note": "This is one small glass. Its step scatters from glass to glass by 0.6 to 1.2 V, depending on the layer, so only the mean of many is a prediction. A state's shares are as the DFT code divides it among the atoms, and another division would give other shares.", "zero_of_the_shifts": "The blank only adds HfO₂ to HfO₂, which should shift nothing, yet its vacuum step lies 0.41 ± 0.05 V from that of the stack with no layer, for an unknown cause. So the zero of these shifts is unsure by about that much, and those from the blank were mostly more negative than the measured ones. This layer's mean shift is negative from the blank and positive from the stack with no layer, so the calculation doesn't show which way it moves a threshold.", "threshold_shift_of_all_cells_V": {"mean": -0.181, "standard_error": 0.082, "cells": 127, "mean_from_the_stack_with_no_layer": 0.219}, "r2SCAN": {"vacuum_step_hafnia_less_silica_eV": -2.772, "slab_gap_eV": 2.634, "highest_filled_state_shares": {"O": 0.92, "Si": 0.01, "Hf": 0.0, "Ge": 0.0, "Lu": 0.07}, "lowest_empty_state_shares": {"O": 0.4, "Si": 0.0, "Hf": 0.59, "Ge": 0.0, "Lu": 0.0}, "threshold_shift_V": 0.882, "largest_force_left_eV_per_angstrom": 0.12, "dopants": {"Ge": {"effective_coordination_number": 4.05, "oxygen_bond_angstrom": 1.765, "share_of_its_oxygens_on_Si": 0.4, "share_of_its_oxygens_on_Hf": 0.36}, "Lu": {"effective_coordination_number": 4.91, "oxygen_bond_angstrom": 2.198, "share_of_its_oxygens_on_Si": 0.35, "share_of_its_oxygens_on_Hf": 0.42}}, "Si_O_Si_bridges": 40, "oxygens_on_one_Si": 16, "O_O_bonds": 0}, "structure_from_the_learned_potentials": {"cell_angstrom": [10.5, 10.5, 30.0], "elements": "O Si O O O O O O Si Si O O O Si O O O Si O O Si O O O Si Si O Si Si Si Si O O O O O O Si Si O Si O Si O O O O O Si Si O O O Si O O O Si O O Si O Si O O Si Si O O O O O Hf O O O Hf O O O O O O O O O Hf O Hf O O O O O O O Hf O O O O O Hf O Hf O O O Hf O Hf Hf Hf O O O Hf O Hf Hf O O O Hf Hf O Hf O Hf O O Hf O O O Hf O Hf Hf Hf O Hf O O O O O Ge Ge O O Ge Ge O O O Ge O Lu O O O O O O O Lu O Lu Lu Lu O Ge Lu O O O", "tags": "110000110001111101010001101100011000100010010101110001001001010101101000212111222211222212122122111221111212222212121111211221222122111112122111111111111111111111111111111111111", "positions_angstrom": [[10.271, 3.526, 12.519], [0.814, 1.086, 9.125], [7.84, 9.416, 5.48], [8.157, 5.403, 7.269], [1.144, 0.239, 5.726], [3.814, 4.537, 5.467], [8.081, 6.848, 11.159], [6.837, 0.813, 9.491], [5.002, 1.686, 6.002], [2.759, 5.348, 6.43], [5.724, 2.92, 5.256], [4.406, 10.245, 9.291], [6.473, 8.648, 9.98], [6.97, 7.979, 11.355], [0.156, 6.167, 11.426], [8.832, 3.104, 17.236], [7.448, 3.324, 8.777], [9.509, 6.614, 10.394], [1.737, 1.59, 7.848], [4.108, 3.336, 12.362], [8.158, 5.497, 5.641], [0.932, 2.723, 5.528], [3.029, 6.828, 5.848], [9.273, 5.273, 9.467], [3.438, 4.665, 12.951], [9.995, 9.21, 8.532], [9.872, 8.119, 9.782], [10.286, 2.084, 11.758], [6.322, 9.556, 6.046], [4.019, 7.942, 6.464], [8.679, 4.283, 8.319], [5.006, 5.988, 9.896], [3.352, 5.839, 11.824], [1.177, 5.092, 6.328], [6.14, 9.698, 7.664], [0.122, 8.522, 5.483], [4.621, 1.267, 16.419], [4.744, 5.787, 8.326], [5.435, 4.437, 5.71], [9.903, 0.354, 8.581], [4.302, 6.9, 11.095], [5.652, 0.36, 5.385], [0.051, 3.935, 6.106], [5.639, 7.22, 12.041], [9.838, 3.474, 7.501], [5.152, 2.668, 10.078], [8.956, 8.503, 7.519], [1.639, 10.412, 9.932], [0.637, 0.314, 13.996], [6.236, 2.227, 8.936], [4.578, 7.365, 7.9], [5.369, 8.294, 5.632], [9.338, 4.465, 5.152], [7.105, 9.367, 13.877], [8.583, 6.984, 5.241], [2.973, 9.179, 6.373], [0.337, 2.21, 10.193], [1.333, 9.26, 6.33], [5.412, 1.902, 7.547], [0.693, 0.949, 12.452], [9.041, 8.372, 5.898], [7.428, 9.19, 12.28], [1.845, 1.586, 6.229], [7.68, 8.012, 14.579], [5.596, 4.886, 7.273], [4.715, 2.075, 11.556], [5.988, 9.963, 9.194], [3.397, 1.702, 5.819], [10.29, 9.438, 14.054], [3.217, 5.222, 8.012], [0.969, 8.95, 7.887], [6.674, 5.241, 5.012], [6.512, 7.81, 24.562], [4.124, 9.656, 21.304], [10.468, 6.072, 24.935], [10.442, 1.504, 14.837], [5.047, 7.641, 17.479], [9.699, 4.314, 19.27], [2.41, 9.568, 24.982], [5.215, 9.56, 24.932], [2.729, 4.313, 23.158], [0.009, 4.324, 22.972], [9.385, 9.606, 21.314], [9.401, 2.632, 21.205], [2.411, 6.062, 24.976], [7.984, 0.814, 23.171], [6.51, 0.811, 24.558], [7.656, 9.564, 24.988], [0.355, 4.338, 20.926], [0.015, 0.815, 22.975], [6.884, 1.073, 18.724], [10.46, 2.575, 24.926], [2.734, 0.813, 23.167], [6.766, 7.63, 19.096], [5.265, 7.805, 22.973], [7.987, 7.818, 23.177], [2.858, 9.659, 19.7], [9.424, 0.86, 19.301], [3.063, 6.413, 17.616], [5.258, 4.31, 22.966], [2.404, 2.567, 24.977], [9.4, 7.878, 19.372], [5.601, 0.837, 20.935], [1.383, 9.566, 21.063], [2.875, 2.605, 19.771], [0.017, 7.829, 22.982], [0.649, 4.466, 16.376], [7.981, 4.319, 23.165], [3.849, 6.062, 23.449], [7.652, 2.564, 24.977], [9.099, 6.068, 23.461], [1.261, 4.316, 24.555], [2.957, 5.926, 19.689], [5.264, 0.806, 22.97], [0.838, 7.437, 16.345], [5.214, 6.056, 24.927], [5.614, 7.778, 20.891], [6.643, 9.618, 20.873], [0.191, 7.847, 20.875], [8.162, 6.164, 19.451], [5.21, 2.563, 24.924], [2.945, 9.368, 17.555], [1.621, 7.878, 19.223], [1.267, 7.818, 24.565], [1.261, 0.817, 24.56], [4.191, 6.051, 21.316], [3.85, 9.563, 23.454], [7.656, 6.061, 24.986], [9.094, 2.568, 23.452], [6.715, 6.091, 21.107], [10.466, 9.576, 24.946], [3.845, 2.564, 23.447], [4.17, 2.469, 21.316], [4.184, 7.806, 19.458], [7.107, 4.355, 19.305], [8.268, 2.628, 19.329], [1.444, 6.114, 21.05], [6.507, 4.312, 24.554], [0.224, 0.834, 20.85], [9.103, 9.568, 23.466], [2.735, 7.816, 23.17], [5.711, 4.315, 20.84], [1.781, 4.254, 19.339], [9.398, 6.049, 21.247], [5.854, 9.487, 17.361], [1.935, 4.373, 13.514], [7.623, 0.34, 14.25], [3.22, 10.026, 10.518], [5.475, 0.652, 17.73], [6.75, 2.471, 20.919], [8.72, 1.591, 11.774], [2.001, 7.895, 17.464], [0.35, 5.269, 12.941], [1.456, 2.583, 21.204], [4.261, 4.268, 19.431], [2.17, 10.498, 14.438], [7.522, 1.672, 13.07], [8.88, 6.023, 17.515], [9.858, 7.583, 14.75], [6.08, 6.426, 16.51], [4.15, 5.33, 14.253], [3.953, 7.822, 15.701], [7.611, 3.076, 14.017], [1.802, 0.901, 19.372], [4.357, 0.809, 19.223], [5.498, 9.209, 14.122], [9.458, 3.259, 14.913], [1.148, 6.696, 13.842], [3.885, 10.014, 15.31], [5.606, 6.945, 14.551], [8.161, 9.589, 19.402], [3.47, 8.296, 10.891], [9.807, 4.57, 17.456], [2.198, 5.774, 15.383], [3.611, 0.864, 11.584], [9.545, 5.386, 14.147], [5.971, 1.434, 12.31]]}, "structure_after_r2SCAN": {"cell_angstrom": [10.5, 10.5, 30.0], "elements": "O Si O O O O O O Si Si O O O Si O O O Si O O Si O O O Si Si O Si Si Si Si O O O O O O Si Si O Si O Si O O O O O Si Si O O O Si O O O Si O O Si O Si O O Si Si O O O O O Hf O O O Hf O O O O O O O O O Hf O Hf O O O O O O O Hf O O O O O Hf O Hf O O O Hf O Hf Hf Hf O O O Hf O Hf Hf O O O Hf Hf O Hf O Hf O O Hf O O O Hf O Hf Hf Hf O Hf O O O O O Ge Ge O O Ge Ge O O O Ge O Lu O O O O O O O Lu O Lu Lu Lu O Ge Lu O O O", "tags": "110000110001111101010001101100011000100010010101110001001001010101101000212111222211222212122122111221111212222212121111211221222122111112122111111111111111111111111111111111111", "positions_angstrom": [[10.42, 3.688, 12.538], [0.811, 1.109, 9.131], [7.84, 9.416, 5.48], [8.157, 5.403, 7.269], [1.144, 0.239, 5.726], [3.814, 4.537, 5.467], [8.083, 6.86, 11.117], [6.809, 0.838, 9.516], [5.002, 1.686, 6.002], [2.759, 5.348, 6.43], [5.724, 2.92, 5.256], [4.388, 10.289, 9.259], [6.45, 8.676, 9.965], [7.018, 8.033, 11.318], [0.189, 6.254, 11.423], [9.013, 3.593, 17.224], [7.448, 3.324, 8.777], [9.525, 6.626, 10.376], [1.737, 1.59, 7.848], [4.11, 3.435, 12.406], [8.158, 5.497, 5.641], [0.932, 2.723, 5.528], [3.029, 6.828, 5.848], [9.3, 5.271, 9.469], [3.518, 4.802, 12.995], [9.995, 9.21, 8.532], [9.874, 8.135, 9.781], [10.356, 2.252, 11.759], [6.322, 9.556, 6.046], [4.019, 7.942, 6.464], [8.679, 4.283, 8.319], [5.022, 6.027, 9.899], [3.399, 5.937, 11.841], [1.177, 5.092, 6.328], [6.14, 9.698, 7.664], [0.122, 8.522, 5.483], [4.824, 1.721, 16.31], [4.744, 5.787, 8.326], [5.435, 4.437, 5.71], [9.903, 0.354, 8.581], [4.355, 6.979, 11.086], [5.652, 0.36, 5.385], [0.051, 3.935, 6.106], [5.693, 7.305, 12.047], [9.838, 3.474, 7.501], [5.156, 2.739, 10.081], [8.956, 8.503, 7.519], [1.653, 10.47, 9.972], [0.741, 0.526, 14.062], [6.222, 2.248, 8.935], [4.578, 7.365, 7.9], [5.369, 8.294, 5.632], [9.338, 4.465, 5.152], [7.238, 9.535, 13.77], [8.583, 6.984, 5.241], [2.973, 9.179, 6.373], [0.37, 2.27, 10.183], [1.333, 9.26, 6.33], [5.412, 1.902, 7.547], [0.718, 1.115, 12.51], [9.041, 8.372, 5.898], [7.544, 9.264, 12.19], [1.845, 1.586, 6.229], [7.788, 8.193, 14.52], [5.596, 4.886, 7.273], [4.752, 2.19, 11.579], [5.969, 9.995, 9.18], [3.397, 1.702, 5.819], [10.388, 9.66, 14.169], [3.217, 5.222, 8.012], [0.969, 8.95, 7.887], [6.674, 5.241, 5.012], [6.784, 8.365, 24.54], [4.363, 10.196, 21.272], [10.74, 6.626, 24.913], [10.596, 1.708, 14.962], [5.218, 8.088, 17.439], [9.922, 4.844, 19.217], [2.682, 10.122, 24.96], [5.487, 10.114, 24.909], [3.001, 4.867, 23.136], [0.281, 4.878, 22.95], [9.636, 10.143, 21.287], [9.64, 3.197, 21.191], [2.683, 6.617, 24.954], [8.257, 1.368, 23.149], [6.783, 1.366, 24.536], [7.929, 10.119, 24.966], [0.571, 4.878, 20.89], [0.288, 1.369, 22.953], [7.11, 1.562, 18.629], [10.733, 3.13, 24.904], [3.006, 1.367, 23.145], [7.003, 8.18, 19.059], [5.538, 8.359, 22.951], [8.259, 8.372, 23.155], [3.089, 10.178, 19.645], [9.652, 1.413, 19.31], [3.271, 6.88, 17.656], [5.53, 4.864, 22.943], [2.677, 3.122, 24.955], [9.645, 8.402, 19.329], [5.82, 1.365, 20.884], [1.633, 10.094, 21.032], [3.1, 3.144, 19.764], [0.289, 8.383, 22.96], [0.882, 4.882, 16.406], [8.253, 4.873, 23.143], [4.121, 6.616, 23.426], [7.924, 3.119, 24.955], [9.371, 6.622, 23.439], [1.533, 4.871, 24.533], [3.18, 6.47, 19.714], [5.536, 1.361, 22.948], [1.04, 7.804, 16.356], [5.486, 6.61, 24.905], [5.861, 8.33, 20.853], [6.892, 10.164, 20.844], [0.432, 8.388, 20.84], [8.39, 6.713, 19.406], [5.482, 3.117, 24.902], [3.153, 9.833, 17.512], [1.846, 8.399, 19.202], [1.539, 8.372, 24.543], [1.534, 1.371, 24.538], [4.451, 6.608, 21.314], [4.122, 10.118, 23.432], [7.929, 6.615, 24.964], [9.366, 3.122, 23.43], [6.964, 6.645, 21.074], [10.739, 10.13, 24.924], [4.117, 3.118, 23.425], [4.406, 2.992, 21.294], [4.417, 8.33, 19.442], [7.346, 4.901, 19.291], [8.483, 3.149, 19.282], [1.675, 6.664, 21.063], [6.779, 4.866, 24.531], [0.478, 1.374, 20.826], [9.375, 10.122, 23.444], [3.007, 8.37, 23.148], [5.962, 4.859, 20.809], [2.009, 4.799, 19.358], [9.635, 6.586, 21.214], [5.986, 9.948, 17.26], [2.023, 4.61, 13.625], [7.774, 0.489, 14.161], [3.249, 10.103, 10.53], [5.686, 1.134, 17.634], [6.975, 2.992, 20.855], [8.768, 1.837, 11.764], [2.212, 8.353, 17.423], [0.449, 5.456, 12.97], [1.692, 3.124, 21.198], [4.493, 4.814, 19.441], [2.296, 10.737, 14.451], [7.608, 1.884, 13.078], [9.082, 6.536, 17.438], [9.956, 7.791, 14.824], [6.218, 6.809, 16.532], [4.283, 5.534, 14.247], [4.072, 8.167, 15.674], [7.743, 3.22, 14.122], [2.038, 1.436, 19.369], [4.593, 1.31, 19.161], [5.632, 9.421, 14.04], [9.61, 3.484, 14.937], [1.208, 6.945, 13.826], [4.089, 10.387, 15.243], [5.712, 7.195, 14.524], [8.404, 10.12, 19.355], [3.524, 8.378, 10.926], [9.996, 5.069, 17.396], [2.378, 6.16, 15.354], [3.712, 0.921, 11.603], [9.642, 5.576, 14.18], [6.031, 1.655, 12.378]]}, "run_times": ["melt and quench of 2 cells with the learned potential PET-MAD, 64 runs (177 atoms): 4,263 to 6,006 s each on 4 vCPUs (AMD EPYC).", "r²SCAN relaxation, 127 runs (177 atoms): 154 to 1,325 s each on 16 vCPUs (AMD EPYC, Intel Xeon).", "HSE06 single point, 4 runs (177 atoms): 616 to 988 s each on 16 vCPUs (AMD EPYC, Intel Xeon).", "r²SCAN relaxation (177 atoms): 655 s on 16 vCPUs (Intel Xeon)."]}